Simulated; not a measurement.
{"formula": "Sr2PdAmO6", "space_group": "P2_1/c", "property": "plasma frequency and Fermi velocity", "method": {"name": "r²SCAN", "program": "The DFT code and BoltzTraP2 26.3.1", "known_error": "In our tests on 28 metals, its plasma frequencies missed the measured ones by 13% in the median and were mostly too high, most of all in the magnets Fe and FeSn, at 1.7 and 2.6 times the measured."}, "notes": ["BoltzTraP2 interpolated the bands from 534 irreducible k-points. The sums over the Fermi surface are at 300 K, without spin–orbit coupling. The plasma frequency is Drude's, unscreened. All electrons are taken to have one mean free path λ, which isn't calculated. Correlations that make electrons heavier are left out.", "In reality an actinide's 5f bands are much changed by spin–orbit coupling and by correlation, which are left out, so these figures are only a rough guide wherever those bands reach the Fermi level.", "These are the figures of the magnetic order that is given, and can change much with that order.", "The remaining notes are on the crystal's structure and ground state.", "Nearly all the compounds of Am from which the hull is built are copies of like elements' compounds, so a missing competing phase is likelier than usual.", "A partly filled 5f shell has several states in r²SCAN, and a calculation can end in one that is up to 0.1 eV per atom above the lowest, with another gap and another ranking of the magnetic orders. In our tests against measurement, r²SCAN bound trivalent americium too weakly, by about 0.8 eV for each Am atom, and tetravalent by 0.4. So it can make americium divalent where it really isn't.", "The ground state's moments on americium are the spins alone, without the orbital moments that spin–orbit coupling brings. In trivalent americium, the usual kind, the orbital moment cancels the spin, so americium may really have no moment.", "r²SCAN puts the filled 5f levels of americium too high and the empty ones too low, which can close a gap, and then makes its magnetic order unreliable.", "Without a U, r²SCAN can turn an insulating oxide or halide with moments into a metal.", "r²SCAN can give a metal moments that are too large, or that the real one lacks, and can choose the wrong order."], "caution": "Some of these results are doubtful; see the notes after them.", "values": {"plasma_frequency_eV": 0.31, "rms_fermi_velocity_1e5_m_per_s": 1.51, "resistivity_times_mean_free_path_1e-16_ohm_m2": 982, "lowest_plasma_frequency_eV": 0.18, "highest_plasma_frequency_eV": 0.41, "resistivity_times_mean_free_path_along_best_axis_1e-16_ohm_m2": 658, "resistivity_times_mean_free_path_along_worst_axis_1e-16_ohm_m2": null, "spin_polarisation_of_current_percent": 100}, "structure": {"cell": {"a": 5.8, "b": 5.85, "c": 9.92, "beta": 124.96}, "sites": [["Sr", "4e", 0.2387, 0.0362, 0.7479], ["Pd", "2a", 0, 0, 0], ["Am", "2d", 0.5, 0, 0.5], ["O", "4e", 0.1642, 0.2225, 0.4604], ["O", "4e", 0.234, 0.707, 0.4604], ["O", "4e", 0.3177, 0.0192, 0.2407]], "relaxed_in": "r²SCAN", "starting_structure": "a guess, made by putting other elements into another crystal's structure, with its cell estimated from like compounds, by learned potentials and a fit to DFT's volumes"}, "ground_state": {"method": "r²SCAN", "program": "dft", "energy_above_hull_meV_per_atom": 12, "magnetic_order": "ferromagnetic"}, "notes_on_the_results": {"notes": ["The plasma frequency is 0.41 eV along a, 0.30 along b and 0.18 normal to the ab plane, with a root mean square of 0.31.", "The resistivity times λ is 658 × 10⁻¹⁶ Ω m² along a, 888 along b and 2400 normal to the ab plane, with a harmonic mean of 982. A product of over 999 isn't given as a value, since it is only rough, and the k-mesh's noise can make it far too low.", "The mean plasma frequency is 0.31 eV for the majority spin and 0.00 eV for the minority spin, which add in squares. In these sums the two spins have 0.02 and 0.00 states per eV and atom. With one relaxation time, the current's spin polarisation is 100%, in favour of the majority spin.", "A plasma frequency under 0.2 eV may be mostly the k-mesh's noise.", "In this method it has few carriers, whose number rests on a slight overlap of the bands, so these figures are only rough."]}, "run_times": {"this_property": ["r²SCAN single point with band energies, 6 runs (20 atoms, 360 k-points, spin-polarised): from 2.2 min (bands at 320 k-points) to 5.4 min (bands at 226 k-points) on 16 vCPUs, summing to 23 min.", "BoltzTraP2, band interpolation and Boltzmann transport, 3 runs (20 atoms): from 2 s (5 bands, 84 irreducible k-points) to 3 s (6 bands, 534 irreducible k-points) on 4 vCPUs, summing to 7 s.", "Together these used 6.0 vCPU-hours."]}}